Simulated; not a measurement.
{"material": "amorphous Si₀.₆La₀.₄O₁.₈ on monolayer WSe₂", "family": "amorphous insulators on monolayer channels", "design": {"channel": "WSe2", "host": "Si", "guest": "La", "share": 0.4, "nitrogen": 0}, "what": "one periodic stack of amorphous Si₀.₆La₀.₄O₁.₈ and monolayer WSe₂, with two interfaces", "formula": "La18W12H8O85Se24Si27", "method": "A stack is periodic, with one perfect trigonal prismatic sheet of 12 formula units between the two faces of a film of the insulator. The film was melted and quenched alone by the learned potential PET-MAD, with every mass set to 25 u, and four hydrogens on each face, which extra anions balance (two H₂O in an oxide). Restraints kept it within 21 Å, the anions apart, and each hydrogen on an anion near its face. That potential, with D3's dispersion, laid the sheet on the film and set the stack's height. Then r²SCAN+rVV10 relaxed its atoms for up to about eight steps at Γ, and r²SCAN at one other k-point lined up the sheet and the film's middle by the potentials at their atoms. The insulator's edges are medians over 6 cells of the glass alone, which PET-MAD quenched and r²SCAN relaxed. They are from PBE0 with 1/ε∞ of exact exchange, in one snapshot of PET-MAD's zero-point and 300 K vibrations. The sheet is cut from the 2H crystal, as r²SCAN+rVV10 relaxes that. Its edges are the free sheet's in HSE06, each moved as spin–orbit coupling moves r²SCAN's. The code is our DFT code, but for the crystal, the spin–orbit shifts and the glass's ε∞, which are VASP's.", "check_against_measurements": {"summary": "This method failed its check, against 20 barriers for holes by photoemission on MoS₂ and WS₂ of one or more layers. A change of insulator was 1.31 eV off (root mean square), where 0.5 was allowed and predicting no change gives 1.28. The values were 1.0 eV off, and the worst, one each of TiO₂ and ZnO, 2.5 eV. Three changes of channel on silica were 0.95 eV off, against 0.57. Six conduction edges by internal photoemission were from 0.4 eV too low to 1.4 eV too high. These figures are from before hydrogen was tethered to the anions in the melt. The channel's gap, which the barrier for electrons subtracts, is unchecked, as are the density, the permittivity and the bonds.", "properties": {}}, "caveats": ["The barriers rest on the dipoles of the film's faces, which the potential and the assumed amount of hydrogen set, and the standard errors leave that out. The potential feels no long-range field, and nothing keeps a film unpolarised. So a stack's barriers are for the film's middle, between faces whose own can differ by 2 eV. An insulator that is grown on a sheet may meet it quite differently, and its screening of the sheet's gap isn't included.", "A stack has a gap if r²SCAN gives it over 0.3 eV at its one k-point. The others are averaged in, and the mean is unsound if they are the majority.", "By our own rule, a cell is partly crystallised if its cations' strongest Bragg peak is over half a perfect crystal's. Glassy ones have 0.15 to 0.4 of it, and some lie between.", "The hybrid's gaps of these glasses can miss those of real films by about 2 eV either way. Silica's is 9.9 eV against a measured 8.9 (Afanas'ev and Stesmans, 2000).", "The quick quench leaves defects in some films, such as molecules of water, or silicon with under four anions."], "against_photoemission": "This very pair wasn't compared. In the check's SiO₂ on multilayer WSe₂, the insulator's conduction edge over the channel's valence edge is 0.41 eV below one group's measured value. This design may miss by another amount.", "this_stack": {"electron_barrier_ev": 2.431, "hole_barrier_ev": 3.16, "r2scan_gap_at_one_k_point_ev": 2.242}, "mean_of_all_stacks": {"electron_barrier_ev": 2.546, "hole_barrier_ev": 3.045, "percent_with_a_gap": 100.0}, "partly_crystallised": false, "strongest_bragg_peak_of_the_cations": 0.177, "closest_pair_across_without_hydrogen": {"atoms": "Se–O", "angstrom": 2.99}, "hydrogens_on_no_anion": 0, "oxygens_with_two_or_more_hydrogens": 0, "silicons_with_under_four_anions": 0, "quench_ps": 13.8, "structure_from_learned_potential": {"lattice_angstrom": [[11.424, 0.0, 0.0], [-5.712, 9.894, 0.0], [0.0, 0.0, 27.434]], "sites_fractional": [["W", 0.1708, 0.6595, 0.0421], ["Se", 0.8377, 0.3259, 0.9816], ["Se", 0.8365, 0.3258, 0.1022], ["W", 0.3369, 0.9928, 0.0423], ["Se", 0.0043, 0.6595, 0.9814], ["Se", 0.0044, 0.6592, 0.1024], ["W", 0.1701, 0.1589, 0.0426], ["Se", 0.8373, 0.826, 0.982], ["Se", 0.8379, 0.826, 0.1035], ["W", 0.3371, 0.4919, 0.0425], ["Se", 0.0037, 0.1589, 0.9819], ["Se", 0.004, 0.1595, 0.1033], ["W", 0.5048, 0.8269, 0.0426], ["Se", 0.1708, 0.4922, 0.9819], ["Se", 0.1709, 0.4931, 0.1026], ["W", 0.5035, 0.3253, 0.0421], ["Se", 0.1705, 0.9929, 0.9818], ["Se", 0.1705, 0.9925, 0.1032], ["W", 0.672, 0.6596, 0.0429], ["Se", 0.3365, 0.3257, 0.9817], ["Se", 0.3374, 0.3255, 0.1031], ["W", 0.8373, 0.9924, 0.0428], ["Se", 0.5056, 0.6593, 0.983], ["Se", 0.5039, 0.6592, 0.1031], ["W", 0.6702, 0.1582, 0.0421], ["Se", 0.3379, 0.8264, 0.9819], ["Se", 0.3369, 0.826, 0.1029], ["W", 0.8372, 0.4931, 0.042], ["Se", 0.5039, 0.1588, 0.9815], ["Se", 0.5041, 0.1589, 0.1025], ["W", 0.004, 0.8263, 0.0423], ["Se", 0.6706, 0.4928, 0.9817], ["Se", 0.6699, 0.4914, 0.1027], ["W", 0.0041, 0.3255, 0.0423], ["Se", 0.6711, 0.9921, 0.9817], ["Se", 0.6704, 0.9928, 0.1034], ["O", 0.0445, 0.2328, 0.7076], ["La", 0.2855, 0.6892, 0.2837], ["La", 0.5326, 0.5622, 0.6082], ["Si", 0.031, 0.2006, 0.4867], ["O", 0.9888, 0.9442, 0.2802], ["Si", 0.5773, 0.7347, 0.3267], ["O", 0.7303, 0.8828, 0.6977], ["O", 0.1609, 0.5109, 0.5991], ["O", 0.6018, 0.6127, 0.3503], ["O", 0.4082, 0.9223, 0.8023], ["Si", 0.7439, 0.6189, 0.3412], ["O", 0.1606, 0.8764, 0.8583], ["O", 0.87, 0.4701, 0.5144], ["O", 0.0219, 0.2571, 0.5382], ["O", 0.1182, 0.7282, 0.7669], ["O", 0.8809, 0.0609, 0.4698], ["O", 0.5995, 0.878, 0.6184], ["O", 0.4586, 0.8954, 0.4407], ["Si", 0.3145, 0.2625, 0.5123], ["O", 0.6825, 0.2495, 0.3329], ["O", 0.6485, 0.8344, 0.4455], ["O", 0.7848, 0.249, 0.8102], ["Si", 0.8319, 0.7117, 0.5275], ["O", 0.878, 0.7675, 0.3602], ["Si", 0.1416, 0.3095, 0.3184], ["O", 0.2898, 0.9835, 0.4516], ["La", 0.3334, 0.7545, 0.6509], ["O", 0.4875, 0.7517, 0.369], ["O", 0.1721, 0.461, 0.3015], ["La", 0.1211, 0.8269, 0.3981], ["O", 0.1242, 0.1465, 0.7872], ["Si", 0.489, 0.7755, 0.428], ["La", 0.2786, 0.4617, 0.724], ["O", 0.1363, 0.049, 0.6085], ["O", 0.9287, 0.7128, 0.4811], ["O", 0.2044, 0.7201, 0.3523], ["La", 0.6016, 0.1453, 0.7657], ["O", 0.9929, 0.4506, 0.207], ["O", 0.7867, 0.6757, 0.2839], ["O", 0.9281, 0.4654, 0.7569], ["O", 0.47, 0.4354, 0.7412], ["Si", 0.2342, 0.1198, 0.6561], ["O", 0.7776, 0.7709, 0.7695], ["O", 0.6402, 0.2743, 0.6785], ["O", 0.571, 0.1579, 0.464], ["O", 0.3616, 0.1667, 0.5391], ["La", 0.7238, 0.5669, 0.7322], ["O", 0.4272, 0.3317, 0.4683], ["O", 0.3649, 0.6367, 0.4482], ["La", 0.6185, 0.3368, 0.5183], ["O", 0.1372, 0.5757, 0.6951], ["O", 0.3993, 0.592, 0.6649], ["La", 0.156, 0.5064, 0.3946], ["O", 0.1635, 0.0375, 0.3526], ["La", 0.995, 0.5689, 0.6081], ["O", 0.1682, 0.211, 0.2819], ["O", 0.1492, 0.0108, 0.6992], ["La", 0.9469, 0.8487, 0.6503], ["O", 0.4737, 0.0456, 0.2859], ["O", 0.9321, 0.7494, 0.574], ["O", 0.3745, 0.3189, 0.8274], ["O", 0.1603, 0.1725, 0.4852], ["O", 0.6585, 0.9557, 0.527], ["Si", 0.4493, 0.8312, 0.7675], ["O", 0.0088, 0.4854, 0.8479], ["Si", 0.7483, 0.9201, 0.4908], ["O", 0.9092, 0.3927, 0.3777], ["O", 0.0745, 0.6852, 0.2452], ["Si", 0.4095, 0.1415, 0.2686], ["Si", 0.4469, 0.0304, 0.4387], ["Si", 0.989, 0.6071, 0.4907], ["O", 0.6102, 0.8804, 0.7804], ["O", 0.7185, 0.0978, 0.6735], ["O", 0.8678, 0.0412, 0.7699], ["Si", 0.5273, 0.2352, 0.6318], ["La", 0.2433, 0.5341, 0.5252], ["Si", 0.1443, 0.0619, 0.2957], ["O", 0.3159, 0.3794, 0.5466], ["O", 0.8719, 0.019, 0.6239], ["O", 0.3498, 0.671, 0.7739], ["La", 0.2052, 0.9623, 0.7779], ["O", 0.1152, 0.6733, 0.529], ["Si", 0.7457, 0.8885, 0.7573], ["Si", 0.4672, 0.3252, 0.7791], ["O", 0.4002, 0.168, 0.7628], ["Si", 0.9354, 0.5341, 0.2359], ["O", 0.162, 0.7963, 0.6245], ["O", 0.4329, 0.2479, 0.3104], ["Si", 0.858, 0.8322, 0.3068], ["O", 0.6165, 0.1811, 0.5991], ["O", 0.8806, 0.3286, 0.6286], ["O", 0.6359, 0.0146, 0.3529], ["O", 0.551, 0.3658, 0.6038], ["O", 0.4882, 0.7004, 0.279], ["O", 0.0327, 0.3131, 0.7927], ["Si", 0.8087, 0.3998, 0.3397], ["Si", 0.7313, 0.2256, 0.6434], ["Si", 0.0097, 0.1799, 0.7623], ["O", 0.8805, 0.4706, 0.289], ["O", 0.3791, 0.1181, 0.6469], ["Si", 0.5598, 0.0912, 0.3368], ["Si", 0.5328, 0.8587, 0.5629], ["La", 0.8335, 0.1598, 0.392], ["O", 0.245, 0.0345, 0.2613], ["O", 0.4549, 0.896, 0.714], ["O", 0.2421, 0.3497, 0.3657], ["Si", 0.0387, 0.6057, 0.7285], ["O", 0.6238, 0.3689, 0.7873], ["O", 0.0589, 0.6153, 0.4385], ["La", 0.0649, 0.2563, 0.6198], ["La", 0.3562, 0.2433, 0.3885], ["O", 0.4688, 0.6981, 0.5536], ["La", 0.2085, 0.6876, 0.8467], ["O", 0.7208, 0.6488, 0.6568], ["O", 0.4112, 0.8898, 0.5681], ["O", 0.4505, 0.0742, 0.3797], ["O", 0.3544, 0.6575, 0.8878], ["O", 0.9432, 0.6397, 0.6931], ["O", 0.7354, 0.8611, 0.3171], ["O", 0.0481, 0.308, 0.4449], ["O", 0.6889, 0.5761, 0.5334], ["O", 0.8264, 0.5522, 0.2045], ["Si", 0.7329, 0.9712, 0.6517], ["O", 0.2678, 0.2742, 0.6605], ["La", 0.2237, 0.9274, 0.5558], ["O", 0.7439, 0.4895, 0.3613], ["O", 0.987, 0.2165, 0.336], ["Si", 0.9335, 0.3785, 0.8056], ["O", 0.8099, 0.8401, 0.5179], ["O", 0.4792, 0.2038, 0.2162], ["H", 0.9397, 0.3925, 0.1804], ["H", 0.4577, 0.267, 0.2015], ["H", 0.777, 0.5853, 0.2232], ["H", 0.0712, 0.7618, 0.2318], ["H", 0.4411, 0.6757, 0.8992], ["H", 0.1897, 0.2146, 0.8092], ["H", 0.4067, 0.3998, 0.8464], ["H", 0.158, 0.9142, 0.8895]]}, "structure_after_r2scan": {"lattice_angstrom": [[11.424, 0.0, 0.0], [-5.712, 9.894, 0.0], [0.0, 0.0, 27.434]], "sites_fractional": [["W", 0.2046, 0.6694, 0.0358], ["Se", 0.8713, 0.3359, 0.9748], ["Se", 0.8706, 0.3363, 0.0969], ["W", 0.3715, 0.0033, 0.0362], ["Se", 0.0378, 0.6695, 0.9748], ["Se", 0.0379, 0.6695, 0.0965], ["W", 0.2041, 0.1702, 0.0362], ["Se", 0.8714, 0.8362, 0.975], ["Se", 0.8711, 0.8358, 0.0969], ["W", 0.3714, 0.5035, 0.0357], ["Se", 0.0375, 0.1697, 0.9751], ["Se", 0.0372, 0.1691, 0.0971], ["W", 0.5376, 0.8358, 0.0356], ["Se", 0.2034, 0.5016, 0.9752], ["Se", 0.205, 0.5032, 0.0968], ["W", 0.5376, 0.3357, 0.0355], ["Se", 0.2048, 0.004, 0.9757], ["Se", 0.2045, 0.0032, 0.097], ["W", 0.7046, 0.6693, 0.0359], ["Se", 0.3706, 0.3363, 0.9748], ["Se", 0.3719, 0.3368, 0.0967], ["W", 0.8711, 0.0026, 0.036], ["Se", 0.5387, 0.6695, 0.9749], ["Se", 0.538, 0.6697, 0.0967], ["W", 0.7044, 0.1694, 0.0358], ["Se", 0.371, 0.837, 0.975], ["Se", 0.3712, 0.836, 0.0968], ["W", 0.871, 0.5025, 0.0357], ["Se", 0.5378, 0.1689, 0.9747], ["Se", 0.5383, 0.1699, 0.0967], ["W", 0.0378, 0.8362, 0.036], ["Se", 0.7046, 0.5027, 0.9746], ["Se", 0.7034, 0.5017, 0.0962], ["W", 0.0373, 0.3358, 0.0362], ["Se", 0.7047, 0.0028, 0.9749], ["Se", 0.704, 0.0024, 0.0966], ["O", 0.0411, 0.2352, 0.7106], ["La", 0.2546, 0.6591, 0.2773], ["La", 0.5222, 0.5519, 0.612], ["Si", 0.0189, 0.1976, 0.488], ["O", 0.9723, 0.9367, 0.2779], ["Si", 0.5598, 0.725, 0.3264], ["O", 0.7188, 0.877, 0.7012], ["O", 0.1531, 0.5055, 0.6018], ["O", 0.5873, 0.604, 0.349], ["O", 0.4037, 0.919, 0.8078], ["Si", 0.7312, 0.6143, 0.3403], ["O", 0.1532, 0.8726, 0.8602], ["O", 0.8533, 0.4578, 0.511], ["O", 0.0093, 0.25, 0.5403], ["O", 0.1147, 0.7277, 0.7694], ["O", 0.8704, 0.0563, 0.4714], ["O", 0.5914, 0.8827, 0.6222], ["O", 0.4487, 0.8906, 0.4417], ["Si", 0.3022, 0.2569, 0.5133], ["O", 0.6685, 0.2491, 0.3325], ["O", 0.6392, 0.8303, 0.4479], ["O", 0.7815, 0.2513, 0.8157], ["Si", 0.8221, 0.7061, 0.5297], ["O", 0.8618, 0.7655, 0.3589], ["Si", 0.1212, 0.291, 0.3208], ["O", 0.2768, 0.978, 0.4483], ["La", 0.3288, 0.757, 0.6557], ["O", 0.4823, 0.75, 0.3708], ["O", 0.1468, 0.4388, 0.3027], ["La", 0.1119, 0.8147, 0.3936], ["O", 0.114, 0.1425, 0.7907], ["Si", 0.4811, 0.7715, 0.4293], ["La", 0.2702, 0.4594, 0.7268], ["O", 0.1282, 0.0434, 0.6107], ["O", 0.9177, 0.706, 0.4835], ["O", 0.1931, 0.7011, 0.3499], ["La", 0.5978, 0.1448, 0.7713], ["O", 0.0456, 0.531, 0.2141], ["O", 0.7733, 0.6678, 0.2825], ["O", 0.9225, 0.465, 0.7607], ["O", 0.4621, 0.4321, 0.7444], ["Si", 0.2265, 0.1157, 0.6581], ["O", 0.7791, 0.7751, 0.7729], ["O", 0.6326, 0.2729, 0.6819], ["O", 0.5574, 0.1549, 0.461], ["O", 0.3458, 0.1572, 0.5394], ["La", 0.7176, 0.5661, 0.737], ["O", 0.4161, 0.3266, 0.4696], ["O", 0.3566, 0.6322, 0.4495], ["La", 0.6078, 0.3316, 0.5186], ["O", 0.1284, 0.5742, 0.6971], ["O", 0.3897, 0.5903, 0.667], ["La", 0.1496, 0.5004, 0.3953], ["O", 0.143, 0.0235, 0.3522], ["La", 0.9895, 0.5645, 0.6113], ["O", 0.151, 0.2002, 0.2818], ["O", 0.1405, 0.008, 0.7016], ["La", 0.9373, 0.8442, 0.6529], ["O", 0.4664, 0.0475, 0.2835], ["O", 0.9224, 0.744, 0.5764], ["O", 0.3657, 0.3176, 0.8307], ["O", 0.1494, 0.1709, 0.4852], ["O", 0.651, 0.953, 0.5297], ["Si", 0.4451, 0.8315, 0.7713], ["O", 0.0081, 0.4884, 0.8513], ["Si", 0.7391, 0.9159, 0.4931], ["O", 0.9041, 0.3893, 0.3731], ["O", 0.0513, 0.7158, 0.2635], ["Si", 0.3928, 0.136, 0.2685], ["Si", 0.4345, 0.0237, 0.4366], ["Si", 0.9759, 0.5979, 0.4906], ["O", 0.6046, 0.8764, 0.785], ["O", 0.7152, 0.0979, 0.6794], ["O", 0.859, 0.0438, 0.772], ["Si", 0.5198, 0.2284, 0.6346], ["La", 0.2423, 0.5385, 0.5287], ["Si", 0.127, 0.0513, 0.2955], ["O", 0.3039, 0.3727, 0.5483], ["O", 0.864, 0.0159, 0.6282], ["O", 0.3433, 0.6706, 0.7755], ["La", 0.1956, 0.9609, 0.7805], ["O", 0.1002, 0.659, 0.5301], ["Si", 0.7405, 0.8883, 0.7606], ["Si", 0.4595, 0.323, 0.783], ["O", 0.3934, 0.1656, 0.7669], ["Si", 0.938, 0.5677, 0.2407], ["O", 0.1541, 0.7923, 0.6265], ["O", 0.4106, 0.2366, 0.3118], ["Si", 0.8409, 0.8258, 0.3048], ["O", 0.609, 0.1716, 0.6038], ["O", 0.8731, 0.3264, 0.6326], ["O", 0.6291, 0.0152, 0.3513], ["O", 0.5417, 0.3557, 0.6046], ["O", 0.4626, 0.6839, 0.2805], ["O", 0.0289, 0.3146, 0.7958], ["Si", 0.7998, 0.3969, 0.3371], ["Si", 0.7245, 0.2227, 0.6482], ["Si", 0.0032, 0.1806, 0.7651], ["O", 0.8629, 0.4628, 0.2843], ["O", 0.3708, 0.1123, 0.6498], ["Si", 0.5501, 0.0886, 0.3347], ["Si", 0.5266, 0.8561, 0.5662], ["La", 0.8179, 0.1571, 0.3949], ["O", 0.2287, 0.0237, 0.2616], ["O", 0.4523, 0.9008, 0.7186], ["O", 0.2247, 0.3351, 0.3673], ["Si", 0.0316, 0.6045, 0.7316], ["O", 0.6162, 0.3675, 0.7915], ["O", 0.0484, 0.6105, 0.4383], ["La", 0.0585, 0.2536, 0.6214], ["La", 0.3361, 0.2262, 0.3914], ["O", 0.4692, 0.6959, 0.5574], ["La", 0.2074, 0.6891, 0.8498], ["O", 0.7095, 0.642, 0.6605], ["O", 0.3993, 0.8795, 0.5692], ["O", 0.4368, 0.0628, 0.3773], ["O", 0.3599, 0.6495, 0.8866], ["O", 0.9355, 0.6391, 0.6967], ["O", 0.7149, 0.8502, 0.3127], ["O", 0.0335, 0.305, 0.4467], ["O", 0.6793, 0.57, 0.5362], ["O", 0.8386, 0.5744, 0.2009], ["Si", 0.7253, 0.9699, 0.6561], ["O", 0.2614, 0.2708, 0.662], ["La", 0.2112, 0.9193, 0.5573], ["O", 0.742, 0.4908, 0.3606], ["O", 0.9693, 0.1917, 0.3395], ["Si", 0.9301, 0.38, 0.8095], ["O", 0.8004, 0.8349, 0.52], ["O", 0.4561, 0.2026, 0.2158], ["H", 0.0123, 0.4465, 0.1971], ["H", 0.4219, 0.2553, 0.2007], ["H", 0.7727, 0.5934, 0.2155], ["H", 0.0704, 0.798, 0.2468], ["H", 0.4555, 0.6868, 0.8827], ["H", 0.1806, 0.2103, 0.8126], ["H", 0.3924, 0.3994, 0.8489], ["H", 0.145, 0.9106, 0.8904]]}, "definitions": "The barrier for holes is the channel's valence edge less the insulator's, and that for electrons is the insulator's conduction edge less the channel's. By our own rule, the glass's valence edge passes over one filled level for every 20 anions, which in oxides usually puts it 0.2 to 0.7 eV under the highest, and with nitrogen can put it further. Its conduction edge passes over up to as many empty levels that are spread over fewer than ten atoms.", "run_times": ["r²SCAN and HSE06 on the channel in our DFT code, 2 runs (3 to 12 atoms): 24 to 45 s each on 16 vCPUs (AMD EPYC, Intel Xeon).", "melt, quench and vibrations of the glass with PET-MAD, 6 runs (112 atoms): 1,949 to 2,708 s each on 4 vCPUs (AMD EPYC).", "r²SCAN relaxation of the glass in our DFT code, 6 runs (112 atoms): 209 to 543 s each on 16 vCPUs (AMD EPYC).", "levels of the glass in our DFT code, once with HSE06 and twice with dielectric-dependent PBE0, 6 runs (112 atoms): 307 to 638 s each on 16 vCPUs (AMD EPYC).", "melt and quench of the film with PET-MAD, 16 runs (138 atoms): 1,611 to 3,012 s each on 4 vCPUs (AMD EPYC).", "relaxation of the sheet on the film with PET-MAD and D3, 16 runs (174 atoms): 402 to 832 s each on 4 vCPUs (AMD EPYC).", "r²SCAN+rVV10 relaxation of the stack in our DFT code, 16 runs (174 atoms): 75 to 143 s each on 16 vCPUs (AMD EPYC, Intel Xeon)."]}